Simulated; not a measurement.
{"formula": "NdTaO4", "space_group": "P2/c", "property": "band gap under pressure", "method": {"name": "r²SCAN, from cells of slightly less and more volume with the shape and atoms relaxed, at 0 K", "program": "our DFT code", "known_error": "In our tests of r²SCAN on nine mostly stiff crystals without moments, the gap's dE/d ln V was on average 1.0 eV from the measured one and its dE/dP 7 meV per GPa, though a soft crystal's error per GPa can be many times that; none of those tests used our PAW files with 4f in the core."}, "notes": ["With 4f held in the core, the band edges are those of the other electrons, and the real crystal may have a 4f level between them.", "The slopes leave out spin–orbit coupling, which can change them.", "The remaining notes are on the crystal's structure and ground state.", "Nd is calculated as trivalent, with its 4f electrons held in the core, so their moment and levels are left out. Its PAW file is pslibrary's, regenerated with an added f projector that was set by agreement with VASP.", "The gap in r²SCAN is usually too narrow, but the 4f levels that are left out, above all Pr's and Tb's, can really lie inside a wide gap, and make the real one narrower still.", "The ground state's values with spin–orbit coupling are our DFT code's without it, plus the changes that VASP finds in r²SCAN, since our DFT code can't add it with our PAW files that hold 4f electrons in the core."], "values": {"gap_slope_with_pressure_meV_per_GPa": 8.0, "gap_slope_with_log_volume_eV": -1.25, "least_direct_gap_slope_with_log_volume_eV": -2.48, "hydrostatic_bulk_modulus_GPa": 156}, "structure": {"cell": {"a": 5.249, "b": 5.609, "c": 5.436, "beta": 96.68}, "sites": [["Nd", "2e", 0, 0.2357, 0.25], ["Ta", "2f", 0.5, 0.6875, 0.25], ["O", "4g", 0.2574, 0.0935, 0.6107], ["O", "4g", 0.2752, 0.4384, 0.9903]], "relaxed_in": "r²SCAN", "starting_structure": "a calculated one from the Materials Project"}, "ground_state": {"method": "r²SCAN", "program": "our DFT code", "energy_above_hull_meV_per_atom": 0, "band_gap_eV": 4.49, "band_gap_with_spin_orbit_eV": 4.44, "magnetic_order_without_4f_moments": "none"}, "notes_on_the_results": {"notes": ["With 2% less and more volume (steps of 0.02 in ln V), and the shape and atoms relaxed, the pressure changes by +3.28 and −2.96 GPa, which is a bulk modulus of 156 GPa. Each 1% of volume changes a by 0.24%, b by 0.52% and c by 0.25%, and the angles too.", "The r²SCAN gap changes by +27 meV when squeezed and by −23 meV when stretched, so dE/d ln V is −1.25 eV and dE/dP is 8.0 meV per GPa.", "The least direct gap changes by +51 meV when squeezed and by −48 meV when stretched, so its dE/d ln V is −2.48 eV and its dE/dP is 15.9 meV per GPa."]}, "run_times": {"this_property": ["Our DFT code, r²SCAN relaxation in a fixed cell, 7 runs (12 atoms, 224 k-points): from 11 s to 19 s (both of those: 5 steps) on 16 vCPUs (AMD EPYC), summing to 1.7 min.", "Our DFT code, r²SCAN single point with band energies, 3 runs (12 atoms, 60 k-points, bands at 83 k-points): 12 to 13 s each on 4 vCPUs (AMD EPYC), summing to 38 s.", "Together these used 30 vCPU-minutes."]}}